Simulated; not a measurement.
{"formula": "Cs4RbAu2H", "space_group": "C2/m", "property": "band gap", "method": {"name": "HSE06, without phonons or spin–orbit coupling", "program": "dft", "known_error": "In our tests HSE06 closed several narrow gaps, of up to 0.3 eV, and an optical one of 0.75 eV. A zero can also be false where the real crystal has a lower symmetry."}, "values": {"band_gap_eV": 0.0, "band_gap_with_spin_orbit_eV": null}, "structure": {"cell": {"a": 16.209, "b": 4.67, "c": 12.526, "beta": 121.79}, "sites": [["Cs", "4i", 0.106, 0, 0.4307], ["Cs", "4i", 0.3174, 0, 0.2252], ["Rb", "2a", 0, 0, 0], ["Au", "4i", 0.3352, 0, 0.7393], ["H", "2d", 0, 0.5, 0.5]], "relaxed_in": "r²SCAN", "starting_structure": "a calculated one from the Alexandria database"}, "ground_state": {"method": "r²SCAN", "program": "dft", "energy_above_hull_meV_per_atom": 49, "band_gap_eV": 0.0, "band_gap_with_spin_orbit_eV": 0.0, "magnetic_order": "none"}, "notes_on_the_results": {"notes": ["HSE06 with spin–orbit coupling wasn't run, since so plain a metal would have no gap with it either."]}, "run_times": {"this_property": ["HSE06 single point with band energies (8 atoms, 54 k-points, bands at 7 k-points): 18 s on 32 vCPUs (Intel Xeon)."]}}